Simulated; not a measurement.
{"formula": "C4H12CaO10", "space_group": "P-1", "property": "spin–orbit splittings at the band edges", "method": {"name": "r²SCAN with spin–orbit coupling", "program": "dft", "known_error": "In our tests on 11 semiconductors with no atom heavier than tellurium, r²SCAN's split-off energies were typically 5% under the measured ones (in Carrier and Wei, arXiv:cond-mat/0403409), while its gaps are usually too narrow, and its spin splittings have had only one test against measurement (Sakano et al., arXiv:1205.3005)."}, "notes": ["The bands, and so the gap, were made self-consistent with spin–orbit coupling, with no atom moved.", "The crystal has an inversion, which with time reversal keeps every level twofold, so no band's spins are split.", "Coordinates of k are in the reciprocal axes of the conventional cell.", "The remaining notes are on the crystal's structure and ground state.", "The gap in r²SCAN+rVV10 is typically 20 to 30% too narrow, by our tests."], "structure": {"cell": {"a": 6.097, "b": 8.205, "c": 10.229, "alpha": 94.67, "beta": 105.09, "gamma": 108.43}, "sites": [["Ca", "2i", 0.1491, 0.3026, 0.2263], ["H", "2i", 0.0217, 0.2542, 0.7937], ["H", "2i", 0.1827, 0.5112, 0.9313], ["H", "2i", 0.1804, 0.9419, 0.045], ["H", "2i", 0.2122, 0.8629, 0.6338], ["H", "2i", 0.2542, 0.7834, 0.0328], ["H", "2i", 0.2306, 0.0195, 0.4097], ["H", "2i", 0.2825, 1.008, 0.7668], ["H", "2i", 0.2636, 0.2613, 0.6283], ["H", "2i", 0.3315, 0.5265, 0.5684], ["H", "2i", 0.3881, 0.1937, 0.0352], ["H", "2i", 0.4726, 0.1715, 0.4435], ["H", "2i", 0.5122, 0.1589, 0.178], ["C", "2i", 0.0778, 0.369, 0.746], ["C", "2i", 0.1222, 0.6522, 0.3856], ["C", "2i", 0.3108, 0.3745, 0.7087], ["C", "2i", 0.488, 0.3566, 0.837], ["O", "2i", 0.1113, 0.8168, 0.004], ["O", "2i", 0.1185, 0.5232, 0.8348], ["O", "2i", 0.1834, 0.5222, 0.4091], ["O", "2i", 0.2168, 0.8818, 0.7303], ["O", "2i", 0.2129, 0.7997, 0.4636], ["O", "2i", 0.2978, 0.1417, 0.4013], ["O", "2i", 0.3272, 0.5137, 0.1003], ["O", "2i", 0.3541, 0.152, 0.1175], ["O", "2i", 0.416, 0.5319, 0.6668], ["O", "2i", 0.4336, 0.2099, 0.8752]], "relaxed_in": "r²SCAN+rVV10", "starting_structure": "a measured one from the Crystallography Open Database"}, "values": {"r²SCAN_gap_without_the_coupling_eV": 4.85, "r²SCAN_gap_with_the_coupling_eV": 4.85, "valence_top_at": "zone-boundary point k = (0, 0.5, 0)", "conduction_bottom_at": "zone-boundary point k = (0.5, 0, −0.5)", "valence_spin_splitting_meV": 0, "valence_spin_splitting_coefficient_α_eV_Å": 0, "conduction_spin_splitting_meV": 0, "conduction_spin_splitting_coefficient_α_eV_Å": 0}, "ground_state": {"method": "r²SCAN+rVV10", "program": "dft", "energy_above_hull_meV_per_atom": 71, "magnetic_order": "none"}, "notes_on_the_results": {"notes": ["Without the coupling, neither edge is a threefold level that lies clear of the other bands, so no split-off energy is given.", "The remaining notes are on the crystal's structure and ground state.", "Its volume ends 5% smaller than in the measured structure from which it began. The calculation leaves out thermal and zero-point expansion."]}, "run_times": {"this_property": ["r²SCAN single point, 2 runs (54 atoms): 11 s (24 k-points) and 20 s (90 k-points) on 16 vCPUs (AMD EPYC).", "r²SCAN single point with band energies, 3 runs (54 atoms, 24 k-points): from 12 s (bands at 15 k-points) to 31 s (bands at 114 k-points) on 16 vCPUs (AMD EPYC), summing to 57 s.", "r²SCAN+SOC single point with band energies (54 atoms, 24 k-points, with a search for the band edges over many further k-points): 30 s on 16 vCPUs (AMD EPYC).", "Together these used 31 vCPU-minutes."]}}